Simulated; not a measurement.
{"formula": "Si2Se3S", "space_group": "Cm", "property": "spin–orbit splittings at the band edges", "method": {"name": "r²SCAN with spin–orbit coupling", "program": "dft", "known_error": "In our tests on 11 semiconductors with no atom heavier than tellurium, r²SCAN's split-off energies were typically 5% under the measured ones (in Carrier and Wei, arXiv:cond-mat/0403409), while its gaps are usually too narrow, and its spin splittings have had only one test against measurement (Sakano et al., arXiv:1205.3005)."}, "notes": ["The bands, and so the gap, were made self-consistent with spin–orbit coupling, with no atom moved.", "Coordinates of k are in the reciprocal axes of the conventional cell.", "The remaining notes are on the crystal's structure and ground state.", "The gap in r²SCAN+rVV10 is typically 20 to 30% too narrow, by our tests."], "structure": {"cell": {"a": 11.294, "b": 5.759, "c": 5.855, "beta": 121.01}, "sites": [["Si", "4b", 0, 0.2467, 0], ["Se", "2a", 0.1248, 0, 0.3472], ["Se", "2a", 0.3727, 0, 0.0863], ["Se", "2a", 0.6225, 0, 0.9012], ["S", "2a", 0.8865, 0, 0.6876]], "relaxed_in": "r²SCAN+rVV10", "starting_structure": "a calculated one from the Open Quantum Materials Database"}, "values": {"r²SCAN_gap_without_the_coupling_eV": 2.29, "r²SCAN_gap_with_the_coupling_eV": 2.28, "valence_top_at": "near k = (0.67, 0, −0.58)", "conduction_bottom_at": "near k = (1, 0.01, 0)", "valence_spin_splitting_meV": 16, "conduction_spin_splitting_meV": 0, "conduction_spin_splitting_coefficient_α_eV_Å": "under 0.05"}, "ground_state": {"method": "r²SCAN+rVV10", "program": "dft", "energy_above_hull_meV_per_atom": 17, "magnetic_order": "none"}, "notes_on_the_results": {"notes": ["Without the coupling, neither edge is a threefold level that lies clear of the other bands, so no split-off energy is given.", "Spins at the valence edge: the band's two branches lie 16 meV apart, with their spins along [0 1 0]. The edge is a valley away from the k-points at which time reversal makes them meet, so it has no Rashba coefficient. Of such points the band comes nearest to the edge at the zone-boundary point k = (1, 0, −0.5), 53 meV lower, near which its branches part by 2αk, with α of 0.06 eV Å roughly across [1 0 0] and next to nothing along it.", "Spins at the conduction edge: the band's two branches lie within 1 meV of each other. Near the zone-boundary point k = (1, 0, 0) they have no splitting that is linear in k, or one with a coefficient under 0.05 eV Å."]}, "run_times": {"this_property": ["r²SCAN single point, 2 runs (6 atoms): 3 s (60 k-points) and 7 s (245 k-points) on 4 vCPUs (AMD EPYC).", "r²SCAN single point with band energies, 2 runs (6 atoms, 60 k-points): 9 s (bands at 118 k-points) and 9 s (bands at 15 k-points) on 4 vCPUs.", "r²SCAN+SOC single point with band energies (6 atoms, 60 k-points, with a search for the band edges): 51 s on 16 vCPUs (AMD EPYC).", "Together these used 15 vCPU-minutes."]}}